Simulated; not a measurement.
{"formula": "BaLaGaSe4", "space_group": "P2_1/m", "property": "infrared spectrum", "method": {"name": "r²SCAN+rVV10, from the harmonic vibrations at Γ and the Born charges, with the response to a field in r²SCAN", "program": "dft", "known_error": "In our tests of r²SCAN on 200 measured infrared and Raman lines of 41 crystals, half of the frequencies were within 1.6% and nine in ten within 7%, soft ones worst, but no intensity was compared with a measurement."}, "notes": ["By symmetry, the optical modes are 13Ag + 8Bg, seen in Raman spectra alone; and 7Au + 11Bu, seen in infrared spectra alone.", "Only a few kinds of bond are examined in naming a mode's motion, so it may also stretch others.", "The lines are at their harmonic, transverse frequencies, and a negative one is imaginary. Stability away from Γ wasn't calculated. Intensities are areas, averaged over directions and for a mole of the formula as it's written. A relative one has the largest as 100, and is null where symmetry forbids the line. Brackets give the direction of the field that is absorbed. Only the main shares of the kinetic energy are given.", "The remaining notes are on the crystal's structure and ground state.", "The gap in r²SCAN+rVV10 is typically 20 to 30% too narrow, by our tests."], "caution": "Some of these results are doubtful; see the notes after them.", "values": {"infrared_active_lines": 18, "strongest_line_cm-1": null, "as_calculated_for_the_unstable_structure": {"strongest_line_cm-1": 261, "its_intensity_km_per_mol": 205, "total_intensity_km_per_mol": 1494, "highest_polar_longitudinal_frequency_cm-1": 283, "lines": [{"frequency_cm-1": -43, "symmetry": "Au (∥ b)", "relative_intensity": 45, "raman_active": false, "kinetic_energy": "Se 79%, La 19%"}, {"frequency_cm-1": 29, "symmetry": "Bg", "relative_intensity": null, "raman_active": true, "kinetic_energy": "Se 46%, La 38%, Ba 16%"}, {"frequency_cm-1": 54, "symmetry": "Au (∥ b)", "relative_intensity": 7, "raman_active": false, "kinetic_energy": "Ba 72%, La 17%"}, {"frequency_cm-1": 56, "symmetry": "Ag", "relative_intensity": null, "raman_active": true, "kinetic_energy": "Ba 51%, Se 31%"}, {"frequency_cm-1": 61, "symmetry": "Bg", "relative_intensity": null, "raman_active": true, "kinetic_energy": "Se 70%, Ga 18%"}, {"frequency_cm-1": 66, "symmetry": "Bu (⊥ b)", "relative_intensity": 8, "raman_active": false, "kinetic_energy": "Ba 69%, La 18%"}, {"frequency_cm-1": 66, "symmetry": "Bg", "relative_intensity": null, "raman_active": true, "kinetic_energy": "Ba 47%, Se 43%"}, {"frequency_cm-1": 68, "symmetry": "Au (∥ b)", "relative_intensity": 3, "raman_active": false, "kinetic_energy": "Se 83%", "motion": "turns GaSe₄ groups"}, {"frequency_cm-1": 71, "symmetry": "Ag", "relative_intensity": null, "raman_active": true, "kinetic_energy": "Se 45%, La 23%, Ga 22%", "motion": "shifts GaSe₄ groups"}, {"frequency_cm-1": 72, "symmetry": "Bg", "relative_intensity": null, "raman_active": true, "kinetic_energy": "Se 46%, La 24%, Ba 18%"}, {"frequency_cm-1": 74, "symmetry": "Ag", "relative_intensity": null, "raman_active": true, "kinetic_energy": "Ba 42%, La 27%, Se 23%"}, {"frequency_cm-1": 83, "symmetry": "Ag", "relative_intensity": null, "raman_active": true, "kinetic_energy": "Ba 38%, Se 33%, La 25%"}, {"frequency_cm-1": 89, "symmetry": "Au (∥ b)", "relative_intensity": 0, "raman_active": false, "kinetic_energy": "Se 64%, Ga 29%", "motion": "bends GaSe₄ groups"}, {"frequency_cm-1": 95, "symmetry": "Bg", "relative_intensity": null, "raman_active": true, "kinetic_energy": "Se 77%, La 15%"}, {"frequency_cm-1": 101, "symmetry": "Bu (⊥ b)", "relative_intensity": 38, "raman_active": false, "kinetic_energy": "Se 62%, Ba 35%"}, {"frequency_cm-1": 103, "symmetry": "Ag", "relative_intensity": null, "raman_active": true, "kinetic_energy": "Se 41%, Ba 30%, Ga 21%"}, {"frequency_cm-1": 106, "symmetry": "Au (∥ b)", "relative_intensity": 0, "raman_active": false, "kinetic_energy": "Se 100%", "motion": "bends GaSe₄ groups"}, {"frequency_cm-1": 106, "symmetry": "Bu (⊥ b)", "relative_intensity": 25, "raman_active": false, "kinetic_energy": "Se 37%, Ga 28%, La 28%"}, {"frequency_cm-1": 109, "symmetry": "Ag", "relative_intensity": null, "raman_active": true, "kinetic_energy": "Se 60%, La 24%"}, {"frequency_cm-1": 115, "symmetry": "Bu (⊥ b)", "relative_intensity": 98, "raman_active": false, "kinetic_energy": "Se 46%, La 28%, Ba 17%"}, {"frequency_cm-1": 116, "symmetry": "Bg", "relative_intensity": null, "raman_active": true, "kinetic_energy": "Se 98%", "motion": "stretches La–Se"}, {"frequency_cm-1": 117, "symmetry": "Bu (⊥ b)", "relative_intensity": 46, "raman_active": false, "kinetic_energy": "Se 52%, Ba 23%, La 20%"}, {"frequency_cm-1": 122, "symmetry": "Ag", "relative_intensity": null, "raman_active": true, "kinetic_energy": "Se 53%, La 30%", "motion": "stretches La–Se"}, {"frequency_cm-1": 125, "symmetry": "Au (∥ b)", "relative_intensity": 84, "raman_active": false, "kinetic_energy": "Se 75%, La 22%", "motion": "stretches La–Se"}, {"frequency_cm-1": 131, "symmetry": "Bg", "relative_intensity": null, "raman_active": true, "kinetic_energy": "Se 78%, La 21%", "motion": "stretches La–Se"}, {"frequency_cm-1": 138, "symmetry": "Ag", "relative_intensity": null, "raman_active": true, "kinetic_energy": "Se 73%, La 25%", "motion": "stretches La–Se"}, {"frequency_cm-1": 139, "symmetry": "Bu (⊥ b)", "relative_intensity": 73, "raman_active": false, "kinetic_energy": "Se 80%", "motion": "bends GaSe₄ groups"}, {"frequency_cm-1": 157, "symmetry": "Ag", "relative_intensity": null, "raman_active": true, "kinetic_energy": "Se 83%", "motion": "bends GaSe₄ groups"}, {"frequency_cm-1": 158, "symmetry": "Bu (⊥ b)", "relative_intensity": 49, "raman_active": false, "kinetic_energy": "Se 63%, La 27%", "motion": "bends GaSe₄ groups"}, {"frequency_cm-1": 166, "symmetry": "Ag", "relative_intensity": null, "raman_active": true, "kinetic_energy": "Se 77%", "motion": "bends GaSe₄ groups"}, {"frequency_cm-1": 174, "symmetry": "Bu (⊥ b)", "relative_intensity": 22, "raman_active": false, "kinetic_energy": "Se 74%, La 20%", "motion": "bends GaSe₄ groups"}, {"frequency_cm-1": 214, "symmetry": "Ag", "relative_intensity": null, "raman_active": true, "kinetic_energy": "Se 99%", "motion": "stretches Ga–Se symmetrically"}, {"frequency_cm-1": 215, "symmetry": "Bu (⊥ b)", "relative_intensity": 16, "raman_active": false, "kinetic_energy": "Se 98%", "motion": "stretches Ga–Se symmetrically"}, {"frequency_cm-1": 245, "symmetry": "Au (∥ b)", "relative_intensity": 68, "raman_active": false, "kinetic_energy": "Ga 57%, Se 43%", "motion": "stretches Ga–Se antisymmetrically"}, {"frequency_cm-1": 247, "symmetry": "Bg", "relative_intensity": null, "raman_active": true, "kinetic_energy": "Ga 56%, Se 43%", "motion": "stretches Ga–Se antisymmetrically"}, {"frequency_cm-1": 259, "symmetry": "Ag", "relative_intensity": null, "raman_active": true, "kinetic_energy": "Ga 55%, Se 44%", "motion": "stretches Ga–Se antisymmetrically"}, {"frequency_cm-1": 261, "symmetry": "Bu (⊥ b)", "relative_intensity": 100, "raman_active": false, "kinetic_energy": "Ga 58%, Se 41%", "motion": "stretches Ga–Se antisymmetrically"}, {"frequency_cm-1": 272, "symmetry": "Ag", "relative_intensity": null, "raman_active": true, "kinetic_energy": "Ga 59%, Se 39%", "motion": "stretches Ga–Se antisymmetrically"}, {"frequency_cm-1": 273, "symmetry": "Bu (⊥ b)", "relative_intensity": 47, "raman_active": false, "kinetic_energy": "Ga 55%, Se 42%", "motion": "stretches Ga–Se antisymmetrically"}]}}, "structure": {"cell": {"a": 6.893, "b": 6.963, "c": 8.813, "beta": 108.02}, "sites": [["Ba", "2e", 0.2458, 0.25, 0.437], ["La", "2e", 0.2677, 0.25, 0.9431], ["Ga", "2e", 0.7225, 0.25, 0.8134], ["Se", "2e", 0.915, 0.25, 0.631], ["Se", "2e", 0.9238, 0.25, 0.0869], ["Se", "4f", 0.4877, 0.5116, 0.7649]], "relaxed_in": "r²SCAN+rVV10", "starting_structure": "a calculated one from the Alexandria database"}, "ground_state": {"method": "r²SCAN+rVV10", "program": "dft", "energy_above_hull_meV_per_atom": 15, "magnetic_order": "none"}, "notes_on_the_results": {"notes": ["The second strongest line, at 115 cm⁻¹, is 98% as strong as the strongest, so a small error could make them change places. No line or strength counts as a value, since the structure is unstable.", "The Born charges, as means over directions and each element's atoms, are 3.00 for Ba, 3.82 for La, 2.18 for Ga and −2.25 for Se. A line's dipole needn't follow from the mean Born charges, since their principal values run from 2.54 to 3.90 for Ba, from 3.14 to 4.60 for La and from −3.04 to −1.65 for Se.", "An imaginary frequency means that in r²SCAN+rVV10 the crystal would distort along that vibration. Moving the atoms along the vibration at 43i cm⁻¹ would lower the space group to P2_1."]}, "run_times": {"this_property": ["r²SCAN+rVV10 finite-difference Γ-point phonons with their ground state (14 atoms, 36 k-points): 2.0 min on 16 vCPUs (AMD EPYC).", "r²SCAN DFPT permittivity and Born charges with their ground state (14 atoms, 36 k-points, 120-point k-mesh for the density and further k-points of its own for the field's response): 2.1 min on 16 vCPUs (AMD EPYC).", "Together these used 66 vCPU-minutes."]}}